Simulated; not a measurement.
{"formula": "Li6BeZrF12", "space_group": "I4_1/amd", "property": "electronic permittivity and Born charges", "method": {"name": "HSE06 perturbation theory, with the ions held, on the structure from r²SCAN", "program": "dft", "known_error": "In our tests of HSE06 on 19 crystals without moments, the electronic permittivity was typically 2% from the measured one, and at worst 35% too low."}, "notes": ["The indices and the reflectance, at normal incidence, hold well below the gap and above the vibrations, and the polarisability is by Clausius and Mossotti's relation. A single permittivity is a mean over directions, and the single index and the reflectance follow from the mean electronic permittivity. The principal indices are listed lowest first, and the birefringence is their spread.", "Tensors have x along a and y in the plane of a and b, and a Born tensor is that of the atom at its site's listed position, with a row for each direction of the field. An element's sites are numbered in the structure's order.", "The remaining notes are on the crystal's structure and ground state.", "The gap of a halide in r²SCAN is typically 25 to 35% too narrow, by our tests."], "caution": "Some of these results are doubtful; see the notes after them.", "structure": {"origin_choice": 2, "cell": {"a": 6.542, "c": 18.397}, "sites": [["Li", "8e", 0, 0.25, 0.103], ["Li", "16f", 0.2352, 0, 0], ["Be", "4a", 0, 0.75, 0.125], ["Zr", "4b", 0, 0.25, 0.375], ["F", "16h", 0, 0.0197, 0.2901], ["F", "16h", 0, 0.0365, 0.5772], ["F", "16h", 0, 0.0572, 0.9255]], "relaxed_in": "r²SCAN", "starting_structure": "a measured one from the Crystallography Open Database"}, "values": {"electronic_permittivity": 2.04, "refractive_index": 1.43, "principal_refractive_indices": [1.426, 1.431, 1.431], "birefringence": 0.005, "reflectance_below_the_gap": 0.031, "electronic_polarisability_Å3_per_formula_unit": 12.1, "electronic_permittivity_tensor": [[2.05, 0, 0], [0, 2.05, 0], [0, 0, 2.03]], "born_charges_e": [{"site": "Li1", "mean": 1.08, "tensor": [[1.33, 0, 0], [0, 1.04, 0], [0, 0, 0.89]]}, {"site": "Li2", "mean": 1.08, "tensor": [[1.09, 0, 0], [0, 1.01, 0.12], [0, 0.15, 1.15]]}, {"site": "Be", "mean": 1.82, "tensor": [[1.81, 0, 0], [0, 1.81, 0], [0, 0, 1.83]]}, {"site": "Zr", "mean": 4.4, "tensor": [[4.44, 0, 0], [0, 4.44, 0], [0, 0, 4.32]]}, {"site": "F1", "mean": -1.08, "tensor": [[-0.89, 0, 0], [0, -1.18, -0.37], [0, -0.36, -1.16]]}, {"site": "F2", "mean": -1.09, "tensor": [[-0.76, 0, 0], [0, -1.52, 0.3], [0, 0.3, -0.98]]}, {"site": "F3", "mean": -1.01, "tensor": [[-0.91, 0, 0], [0, -1.14, 0.21], [0, 0.18, -0.99]]}]}, "ground_state": {"method": "r²SCAN", "program": "dft", "energy_above_hull_meV_per_atom": 10, "magnetic_order": "none"}, "notes_on_the_results": {"notes": ["The structure's stability wasn't tested in HSE06. In r²SCAN a vibration at Γ is imaginary, at 88i cm⁻¹."]}, "run_times": {"this_property": ["HSE06 single point (40 atoms, 9 k-points): 19 s on 16 vCPUs (Intel Xeon).", "HSE06 DFPT permittivity and Born charges with their ground state (40 atoms, 9 k-points, further k-points of its own for the field's response): 62 s on 16 vCPUs (Intel Xeon).", "Together these used 22 vCPU-minutes."]}}